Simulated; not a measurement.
{"formula": "Tl4Au6S5", "space_group": "P31m", "property": "orbital make-up of the electronic states", "method": {"name": "r²SCAN+rVV10, with Löwdin's projections of the states", "program": "our DFT code", "known_error": "In our tests on 61 crystals, our DFT code and VASP agreed within 0.05 eV on a centre and 1 point on a share nine times in ten, but another choice of orbitals often changes a share by 10 to 60% of itself, and typically moves a centre by 0.1 eV, or by 0.3 for an early metal's d and 0.7 for a metal's p."}, "notes": ["Our DFT code projects the states on free atoms' orbitals, made orthogonal by Löwdin's method, and our own script averages over energy, so counts and shares are approximate.", "A shell's centre is the mean energy of the middle 80% of its filled states, over all its element's atoms, and its marks are the means around their 10% and 90% points. Its count includes its share of the bonds, so a formally empty shell has one too.", "Energies are from the valence-band top, and states are counted down to −12 eV, or −17 for Tl 6s, Tl 6p and S 3p. A shell may have gaps between its marks, so its centre is a mean and needn't be a level. Weight in a distant band can pull a mark far out, and the centre too.", "The shares of the highest filled and the lowest empty state are means over any states that are degenerate with them. Those within 0.3 eV can differ, since a flatter band nearby can outweigh that state.", "The rest of the states lies in shells that aren't named, such as most elements' outer s, or in no orbital, as between the atoms. Most metals' empty p shells aren't projected on, so their neighbours' counts and shares take in part of that weight.", "These states are calculated without spin–orbit coupling, which would split Au 5d and Tl 6p.", "The remaining notes are on the crystal's structure and ground state.", "Without spin–orbit coupling, a narrow gap in r²SCAN+rVV10 of a compound of Sb, Te, Hg or Tl can be too wide as well as too narrow.", "With spin–orbit coupling a gap in r²SCAN+rVV10 is usually too narrow, so it needn't be nearer the real one than the gap without."], "caution": "The crystal's structure or ground state is in some doubt; see the notes after the results.", "structure": {"cell": {"a": 9.91, "c": 4.507}, "sites": [["Tl", "1a", 0, 0, 0], ["Tl", "3c", 0.4109, 0, 0.4131], ["Au", "6d", 0.1757, 0.7324, 0.8432], ["S", "2b", "1/3", "2/3", 0.1171], ["S", "3c", 0.7671, 0, 0.5617]], "relaxed_in": "r²SCAN+rVV10", "starting_structure": "a calculated one, made by putting other elements into a structure from the Materials Project or the Crystallography Open Database and relaxing it with the learned potential PET-OMat"}, "values": {"filled_shells": {"Tl 6s": {"electrons_per_atom": 1.9, "centre_eV": -4.57, "lower_mark_eV": -6.7, "upper_mark_eV": -1.2}, "Tl 6p": {"electrons_per_atom": 1.1, "centre_eV": null, "lower_mark_eV": null, "upper_mark_eV": -0.9}, "Au 5d": {"electrons_per_atom": 9.5, "centre_eV": -3.56, "lower_mark_eV": -5.4, "upper_mark_eV": -1.9}, "S 3p": {"electrons_per_atom": 4.6, "centre_eV": -3.07, "lower_mark_eV": -6.4, "upper_mark_eV": -0.5}}, "shares_within_0.3_eV_of_the_valence_band_top_percent": {"S 3p": 58, "Tl 6s": 17, "Au 5d": 14, "Tl 6p": 8, "the rest": 4}, "shares_within_0.3_eV_of_the_conduction_band_bottom_percent": {"Tl 6p": 64, "S 3p": 11, "Au 5d": 7, "Tl 6s": 1, "the rest": 17}, "shares_of_the_highest_filled_state_percent": {"S 3p": 55, "Au 5d": 19, "Tl 6s": 14, "Tl 6p": 8, "the rest": 3}, "shares_of_the_lowest_empty_state_percent": {"Tl 6p": 65, "Au 5d": 9, "S 3p": 7, "the rest": 18}}, "ground_state": {"method": "r²SCAN+rVV10", "program": "our DFT code", "energy_above_hull_meV_per_atom": 67, "magnetic_order": "none"}, "notes_on_the_results": {"notes": ["Part of Tl 6p lies far down, among the s bands, which pull its lower mark down to −10.6 eV, and can pull its centre too, which comes out at −3.62 eV, so neither is given as a value.", "The remaining notes are on the crystal's structure and ground state.", "The crystal's strongest bonds, judged by their lengths, formed layers before its relaxation, and now form a three-dimensional network."]}, "run_times": {"this_property": ["Our DFT code, r²SCAN+rVV10 single point with density of states (15 atoms, 112 k-points, 588-point k-mesh for the density of states): 68 s on 16 vCPUs (Intel Xeon)."]}}